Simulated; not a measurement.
{"formula": "Cr5Ge3", "space_group": "I4/mcm", "property": "relaxed structure and ground state", "method": {"name": "BEEF-vdW", "program": "VASP 6.6.1", "in_general": "The crystal is relaxed with density functional theory in VASP, a plane-wave PAW code, using BEEF-vdW, a nonlocal van der Waals functional that was trained on molecules, solids and surfaces, with spin. DFT starts from a learned potential's guess (PET-MAD or PET-OMat) where that lies near the starting structure, and from the starting structure too where the guess goes far. A few collinear magnetic orders are tried wherever a moment survives, and the relaxation keeps the starting symmetry unless such an order lowers it. All this is at 0 K, for perfectly ordered crystals, without zero-point energy, spin–orbit coupling or a Hubbard U. VASP gives the energies, forces and stresses, and our own optimiser moves the atoms and the cell, with the stress corrected for the finite cutoff."}, "structure": {"cell": {"a": 9.463, "c": 4.79}, "sites": [["Cr", "4b", 0, 0.5, 0.25], ["Cr", "16k", 0.0803, 0.2304, 0], ["Ge", "4a", 0, 0, 0.25], ["Ge", "8h", 0.1632, 0.6632, 0]], "relaxed_in": "BEEF-vdW", "starting_structure": "a calculated one from the Materials Project", "before_relaxation": {"space_group": "I4/mcm", "cell": {"a": 9.321, "c": 4.717}, "sites": [["Cr", "4b", 0, 0.5, 0.25], ["Cr", "16k", 0.0782, 0.2351, 0], ["Ge", "4a", 0, 0, 0.25], ["Ge", "8h", 0.1666, 0.6666, 0]]}}, "values": {"volume_Å3_per_atom": 13.4, "density_g_per_cm3": 7.4, "formation_energy_eV_per_atom": 0.034, "band_gap_eV": 0.0, "magnetic_order": "antiferromagnetic", "net_spin_moment_μB_per_formula_unit": 0.0, "largest_atomic_spin_moment_μB": 2.09}, "notes_on_the_results": {"notes": ["Relaxed Cr₅Ge₃: space group I4/mcm, 16 atoms in the primitive cell, 13.40 Å³ per atom, 7.40 g/cm³", "Neighbours: Cr1 has 10 Cr (2 at 2.40 and 8 at 2.92 Å) and 4 Ge at 2.49 Å. Cr2 has 6 Ge (2 at 2.51, 2 at 2.60 and 2 at 2.71 Å) and 5 Cr (1 at 2.53, 2 at 2.84 and 2 at 2.92 Å). Ge1 has 2 Ge at 2.40 Å and 8 Cr at 2.60 Å. Ge2 has 10 Cr (2 at 2.49, 4 at 2.51 and 4 at 2.71 Å).", "Formation energy: 0.034 eV per atom, from antiferromagnetic bcc Cr (space group Im-3m) and Ge (space group Fd-3m).", "Magnetism: antiferromagnetic, with no net moment. Spins are opposed in all of the Cr2–Cr2 pairs at 2.53 Å and in all at 2.84 Å. The moments within atomic spheres, whose radii are about 0.4 of each atom's shortest bond and so grow with it, are Cr2 ±2.09 and ±1.61 μB.", "This is the lowest state found from 90 collinear starts (two more did not converge). On one structure close to the final one, rougher runs with fewer k-points give the states these energies in meV per magnetic atom, by the share of pairs that are opposed: this order (all of Cr2–Cr2 at 2.53 Å and half at 3.13 Å), −101; all of Cr2–Cr2 at 2.53 Å and all at 3.13 Å, −85; all of Cr2–Cr2 at 2.53 Å and none at 3.13 Å, −73; all of Cr1–Cr1 at 2.40 Å, none of Cr2–Cr2 at 2.53 Å and none at 3.13 Å, −41; parallel (0.7 μB on only 4/5 of the Cr), 0. With each relaxed and with the full k-points, this state lies 67 meV per magnetic atom below the state without moments. The list leaves out further states, from −21 up. The atoms that count as magnetic here are 4/5 of the Cr.", "This order strains the crystal by up to 0.3% and shifts atoms by up to 0.06 Å, which is averaged out in the structure above.", "Band gap (BEEF-vdW): none, so it is a metal. The density of states at the Fermi level, averaged over about 0.1 eV, is 0.78 per eV per atom."]}, "run_times": {"this_calculation": ["VASP, BEEF-vdW single point, 96 runs: from 1.7 min (16 atoms, 192 k-points, light settings) to 9.0 h (32 atoms, 96 k-points, spin-polarised, light settings) on 32 vCPUs, summing to 55 h.", "The learned potential PET-OMat, finite-difference Hessian to precondition DFT's relaxation, 19 runs: from 9 s to 15 s (both of those: 16 atoms) on 4 vCPUs (AMD EPYC), summing to 3.3 min.", "VASP, BEEF-vdW relaxation, 19 runs (spin-polarised): from 23 min (16 atoms, 144 k-points, 3 steps) to 3.2 h (32 atoms, 60 k-points, 5 steps) on 32 vCPUs, summing to 18 h.", "VASP, BEEF-vdW single point, with its SCF unconverged, 4 runs (16 atoms, 160 k-points, spin-polarised, light settings): 67 min to 3.5 h each on 32 vCPUs, summing to 9.9 h.", "VASP, check of an input that wasn't run, unfinished, 2 runs: 2 s each on 32 vCPUs (AMD EPYC).", "VASP, BEEF-vdW single point with band energies (32 atoms, 180 k-points, bands at 82 k-points, spin-polarised): 2.7 h on 32 vCPUs (AMD EPYC).", "Together these used 2738 vCPU-hours."]}}